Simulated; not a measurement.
{"formula": "CaMgTl2", "space_group": "Fm-3m", "property": "Bader charges", "method": {"name": "r²SCAN, with Bader's analysis of the density", "program": "our DFT code", "known_error": "In our tests on over 100 crystals, our DFT code's and VASP's mean charges of an element differed by 0.01 e in the median, and by about 0.3 e at most, in perchlorates, where our DFT code's match a calculation with all the electrons."}, "notes": ["A Bader charge is not an oxidation state: in a salt it's usually smaller, and in an alloy it also counts how the atoms share the space.", "Our own script averages the atoms' charges, and gives any maximum of the density on a bond between two like atoms of a non-metal or metalloid to those atoms.", "Electrons between the atoms, as in an electride, count as an atom's unless the density has a maximum there.", "The values leave out spin–orbit coupling."], "values": {"mean_charges_e": {"Ca": 1.33, "Mg": 1.34, "Tl": -1.34}, "mean_basin_volumes_Å3": {"Ca": 14.8, "Mg": 9.8, "Tl": 39.6}}, "structure": {"cell": {"a": 7.46}, "sites": [["Ca", "4a", 0, 0, 0], ["Mg", "4b", 0.5, 0.5, 0.5], ["Tl", "8c", 0.25, 0.25, 0.25]], "relaxed_in": "r²SCAN", "starting_structure": "a calculated one from the Materials Project"}, "ground_state": {"method": "r²SCAN", "program": "our DFT code", "energy_above_hull_meV_per_atom": 0, "magnetic_order": "none"}, "run_times": {"this_property": ["Our DFT code, r²SCAN single point with Bader charges (4 atoms, 13×13×13 k-mesh): 5 s on 4 vCPUs (Intel Xeon)."]}}